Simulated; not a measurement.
{"formula": "Ti5FeSn3", "space_group": "Pbcm", "property": "magnetic ground state among collinear orders", "method": {"name": "r²SCAN", "program": "dft", "known_error": "On metals of V to Ni other than oxides and halides in our tests, it told rightly whether a magnet has a net moment or is an antiferromagnet in 82 of 96, made strong magnets' net moments 14% too large on average, and gave moments to 13 of 22 that have no magnetic order. Its competing phases and elements may have used any of our builds. Put on one zero, their energies agreed within 0.13 meV per atom in nine of ten, but about one magnetic run in fifty ended in another state."}, "notes": ["The moments are spins alone, and a site's is that within a sphere whose radius is about 0.4 of its atom's shortest bond.", "A label such as Ti1 counts that element's sites, in the structure's order.", "The values with spin–orbit coupling rest on a further run, with no atom moved and the spins started along c. All the others leave it out.", "Plain r²SCAN's moments in the antiferromagnetic metals that we tested were about right where the measured ones are large, but 1 to 2 μB too high where those are about 2 μB or less. Plain r²SCAN also gives moments, small or large, to many metals that have no magnetic order."], "caution": "Some of these results are doubtful; see the notes after them.", "values": {"magnetic_order": "antiferromagnetic", "kind_of_order_is_decided_in_this_method": false, "net_moment_μB_per_formula_unit": 0.0, "site_moments_μB": {"Ti1": [0.67, -0.67], "Ti2": [0.14, -0.14], "Ti4": [0.43, -0.43], "Ti3": [0.48, -0.48], "Ti5": [0.53, -0.53], "Fe": [2.46, -2.46], "Sn2": [0.05, -0.05], "Sn1": [0.05, -0.05]}, "with_spin_orbit": {"sizes_of_spin_moments_μB": {"Ti": {"from": 0.15, "to": 0.67}, "Fe": 2.45}}, "without_it_on_the_same_k_points": {"sizes_of_spin_moments_μB": {"Ti": {"from": 0.15, "to": 0.67}, "Fe": 2.45}}, "list_of_orders": [{"order": "parallel spins on Fe with Ti opposed", "energy_meV_per_magnetic_atom": 0}, {"order": "the ground state's order (spins opposed in none of the Fe–Fe pairs at 2.78 Å and 1/3 at 8.18 Å)", "energy_meV_per_magnetic_atom": 20}, {"order": "spins opposed in none of the Fe–Fe pairs at 2.78 Å and 2/3 at 8.18 Å", "energy_meV_per_magnetic_atom": 34}, {"order": "spins opposed in half of the Fe–Fe pairs at 2.78 Å and none at 8.18 Å", "energy_meV_per_magnetic_atom": 106}, {"order": "spins opposed in all of the Fe–Fe pairs at 2.78 Å and 2/3 at 8.18 Å", "energy_meV_per_magnetic_atom": 130}]}, "structure": {"cell": {"a": 14.227, "b": 8.158, "c": 5.542}, "sites": [["Ti", "4c", 0.0818, 0.25, 0], ["Ti", "4c", 0.4135, 0.25, 0], ["Ti", "4d", 0.109, 0.5983, 0.25], ["Ti", "4d", 0.2603, 0.0085, 0.25], ["Ti", "4d", 0.3715, 0.6335, 0.25], ["Fe", "4c", 0.768, 0.25, 0], ["Sn", "4d", 0.0676, 0.9341, 0.25], ["Sn", "4d", 0.2501, 0.3634, 0.25], ["Sn", "4d", 0.4511, 0.9468, 0.25]], "relaxed_in": "r²SCAN", "starting_structure": "a calculated one from the Materials Project"}, "ground_state": {"method": "r²SCAN", "program": "dft", "energy_above_hull_meV_per_atom": 0}, "notes_on_the_results": {"notes": ["By their coarse meshes of k-points, the list's energies can be several meV off.", "The crystal's relaxation began in space group P6_3/mcm with 18 atoms in the primitive cell, and didn't keep that symmetry.", "The magnetic order is undecided, since the lowest states are too close to rank with confidence. One of them has a net moment of 0.8 μB per formula unit, and the values are for another. Spins are parallel out to 8.62 Å, and opposed in all of the Fe–Fe pairs at 8.65 Å and in all at 9.08 Å. The spins form (100) layers 6.6 to 7.6 Å apart, two up and two down.", "This is the lowest state found from nine collinear starts. The list's distances and energies, per Fe, are from rougher runs with fewer k-points, on the structure relaxed from parallel spins. With the two compared states relaxed and with the full k-points, this state lies 2.9 meV per Fe below the state whose large Fe spins are parallel. The list leaves out further states, from +110 up.", "This order ends lower than in the list, after a relaxation that shifts atoms by up to 0.25 Å."]}}